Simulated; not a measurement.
{"formula": "Sc4Rh3Au", "space_group": "P4/mmm", "property": "relaxed structure and formation energy", "method": {"name": "r²SCAN", "program": "dft", "known_error": "On alloys and other crystals with few anions or none in our tests, it missed measured formation enthalpies by 0.05 eV per atom and volumes by 1.5% on average. Its competing phases and elements may have used any of our builds. Put on one zero, their energies agreed within 0.13 meV per atom in nine of ten, but about one magnetic run in fifty ended in another state."}, "notes": ["A learned potential took the relaxation's first steps, and DFT finished it. No distortion of lower symmetry was looked for, except any that an order of spins or orbitals brings, so the crystal may be unstable against one.", "The values with spin–orbit coupling rest on a further run, with no atom moved. All the others leave it out.", "The hull is built from a list of measured and predicted phases of these elements, in the same method. Most of those were relaxed by a learned potential and then loosely by DFT, which in a few left the potential's cell as it was.", "In our tests the cohesive energies of 22 transition metals missed by 0.4 eV per atom on average, and a compound carries its elements' errors in proportion.", "The states at the Fermi level are averaged over about 0.1 eV.", "A label such as Sc1 counts that element's sites, in the structure's order.", "The formation energy is relative to hcp Sc (ferromagnetic in r²SCAN, unlike the real metal; the moments lower that metal by about 40 meV per Sc atom), fcc Rh and fcc Au.", "Our list of phases has no other structure of this formula, so none was compared."], "structure": {"cell": {"a": 3.199, "c": 13.504}, "sites": [["Sc", "2g", 0, 0, 0.1203], ["Sc", "2g", 0, 0, 0.362], ["Rh", "1c", 0.5, 0.5, 0], ["Rh", "2h", 0.5, 0.5, 0.2424], ["Au", "1d", 0.5, 0.5, 0.5]], "relaxed_in": "r²SCAN", "before_relaxation": {"source": "a guess, made by putting other elements into another crystal's structure, and relaxing or resizing it with learned potentials", "space_group": "P4/mmm", "cell": {"a": 3.227, "c": 13.262}, "sites": [["Sc", "2g", 0, 0, 0.1207], ["Sc", "2g", 0, 0, 0.3622], ["Rh", "1c", 0.5, 0.5, 0], ["Rh", "2h", 0.5, 0.5, 0.2448], ["Au", "1d", 0.5, 0.5, 0.5]]}}, "values": {"formation_energy_eV_per_atom": -1.006, "energy_above_hull_meV_per_atom": 15, "cohesive_energy_eV_per_atom": 5.49, "band_gap_eV": 0.0, "states_at_fermi_level_per_eV_per_atom": 0.38, "unenhanced_sommerfeld_coefficient_mJ_per_K2_per_mol_of_atoms": 0.89, "density_g_per_cm3": 8.24, "volume_Å3_per_atom": 17.27, "magnetic_order": "none", "formation_energy_with_spin_orbit_eV_per_atom": -1.011, "band_gap_with_spin_orbit_eV": 0.0, "states_at_fermi_level_with_spin_orbit_per_eV_per_atom": 0.35, "dimensions_of_bonding": 3, "is_polar": false, "nearest_neighbours_Å": {"Sc–Rh": 2.78, "Sc–Au": 2.93}, "neighbours": {"Sc1": "8 Rh (4 at 2.78 and 4 at 2.80 Å) and 6 Sc (4 at 3.20, 1 at 3.25 and 1 at 3.26 Å)", "Sc2": "4 Rh at 2.78 Å, 4 Au at 2.93 Å and 5 Sc (4 at 3.20 and 1 at 3.26 Å)", "Rh1": "8 Sc at 2.78 Å and 6 Rh (4 at 3.20 and 2 at 3.27 Å)", "Rh2": "8 Sc (4 at 2.78 and 4 at 2.80 Å) and 5 Rh (4 at 3.20 and 1 at 3.27 Å)", "Au": "8 Sc at 2.93 Å and 4 Au at 3.20 Å"}, "shortest_distances_of_other_pairs_Å": {"Rh–Au": 3.48}, "lowest_mixture_of_other_formulas": [{"formula": "ScRh", "space_group": "Pm-3m", "share_of_atoms": 0.75, "formation_energy_eV_per_atom": -1.075, "structure_is_from": "the Materials Project"}, {"formula": "ScAu", "space_group": "Cmcm", "share_of_atoms": 0.25, "formation_energy_eV_per_atom": -0.86, "structure_is_by_analogy": true}], "energy_above_that_mixture_meV_per_atom": 15}, "notes_on_the_results": {"notes": ["The ScAu in the mixture lies 5 meV per atom below a measured form, which is in space group Pm-3m (COD 1510291).", "The relaxed crystal is itself among the listed phases, one built by analogy with a form of Sc₄Rh₃Cu.", "No lower state came from starting with parallel or opposed spins."]}, "run_times": {"relaxation_and_ground_state": ["The learned potential PET-MAD, first guess at the structure, which DFT may not use (8 atoms): 10 s on 4 vCPUs (AMD EPYC).", "r²SCAN single point, 10 runs: from 9 s (8 atoms, 256 k-points, light settings) to 33 s (16 atoms, 128 k-points, spin-polarised, light settings) on 4 vCPUs (AMD EPYC), summing to 3.3 min.", "r²SCAN single point (16 atoms, 128 k-points, spin-polarised, light settings): 13 s on 16 vCPUs (AMD EPYC).", "r²SCAN relaxation (8 atoms, 256 k-points, 6 steps): 22 s on 4 vCPUs (AMD EPYC).", "r²SCAN relaxation (8 atoms, 676 k-points, 5 steps): 15 s on 16 vCPUs (AMD EPYC).", "r²SCAN single point with band energies (8 atoms, 288 k-points, bands at 169 k-points): 31 s on 4 vCPUs (AMD EPYC).", "r²SCAN single point with density of states (8 atoms, 243 k-points, 1,944-point k-mesh for the density of states): 14 s on 4 vCPUs (AMD EPYC).", "r²SCAN+SOC single point with density of states (8 atoms, 243 k-points, 1,944-point k-mesh for the density of states): 25 s on 16 vCPUs (AMD EPYC).", "Together these used 33 vCPU-minutes."]}}